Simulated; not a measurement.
{"reaction": "GaEtCl2 → GaCl2 + Et", "what": "Loss of Et from dichloro(ethyl)gallium as a radical, in the gas", "ligands": {"Et": "ethyl"}, "about": "Each species is calculated as one uncharged molecule in vacuum, in its lowest form found, whatever its form in a real solid, liquid or vapour. Molecules are chosen to fill series, and some have never been made.", "series": ["Loss of Et from MEtCl2 as a radical, in the gas", "Loss of X from GaCl2X as a radical, in the gas", "Loss of Et from GaEtZ2 as a radical, in the gas"], "method": {"program": "The DFT code, in Gaussian basis sets, with all electrons and scalar relativity (X2C).", "structures": "Shapes, conformers and spins were searched with the learned potential OrbMol-v2. The lowest few of each spin were then relaxed in PBE0-D3(BJ), which also gave the harmonic vibrations. That used x2c-TZVPPall on C and H, and the energies' basis on other atoms.", "energies": "Single points on those structures, each with a search for lower electronic states, in x2c-TZVPPall (quadruple zeta from K on) with added diffuse functions, and with no counterpoise correction. Open shells are unrestricted, and so is a singlet where that lowers it. Each species has the spin that is lowest in ωB97M-V, which is the main method. ωB97M(2) is a double hybrid.", "CCSD(T)": "On restricted Hartree–Fock orbitals, in x2c-TZVPPall, plus MP2's change on going to x2c-QZVPPall with added diffuse functions. Hf to Hg instead have cc-pwCVTZ-PP and cc-pwCVQZ-PP, with core potentials. The valence is correlated, with any shells just under it, and the rest is frozen. It isn't extrapolated to a complete basis.", "thermal_terms": "An ideal gas at 1 bar, of rigid rotors with PBE0-D3(BJ)'s unscaled harmonic vibrations. The entropy of modes under about 100 cm⁻¹ is damped by Grimme's formula. Only one conformer counts, so entropies and free energies of floppy molecules are rough. All the methods share these terms, and the spin–orbit shift.", "charges_and_bond_orders": "Intrinsic charges and spin populations come from the DFT code's own form of intrinsic atomic orbitals, and bond orders are Wiberg–Mayer indices in similar orbitals.", "spin_orbit_coupling": "Only degenerate radicals' first-order lowering is counted, from their PBE0 orbitals, or for a free atom from the DFT code's built-in PBE atom."}, "check_against_measurements": "This reaction counts as unchecked, as the check had too few cases like it. On 36 measured main-group bond enthalpies (nearly all to H, halogens or alkyls, and none of them to Ga or In), ωB97M-V is off by a mean of 10 kJ/mol (3.1%), and passes the marks that were set beforehand.", "check_of_the_search": "Of 139 random reactions that were searched again, with 2.5 times the effort and other random starts, 0 of 263 species and 2 of 32 saddles came out over 4 kJ/mol lower. The largest fall in a barrier was 41 kJ/mol (13%). The reaction enthalpies moved by a mean of 0.1 kJ/mol (0.04%). That leaves out 1 whose repeat hadn't ended.", "products_less_reactants": {"enthalpy_at_298_K_kJ_per_mol": {"ωB97M-V": 296.2, "PBE0-D3(BJ)": 285.5, "r²SCAN-D4": 271.1, "ωB97M(2)": 303.9, "CCSD(T)": 304.8}, "agreement": "The 5 values agree on its sign. They span 34 kJ/mol, or 11% of ωB97M-V's.", "its_parts_kJ_per_mol": {"ωB97M-V electronic energy": 309.4, "spin–orbit shift": 0.0, "PBE0-D3(BJ) zero-point energy": -16.3, "heating to 298 K": 3.1}, "PBE0-D3(BJ)_entropy_at_298_K_J_per_mol_K": 181, "ωB97M-V_Gibbs_energy_at_1_bar_kJ_per_mol": {"298 K": 242, "500 K": 204, "700 K": 167}, "D3(BJ)_dispersion's_part_of_PBE0's_value_kJ_per_mol": 8.3}, "the_broken_bond_in_PBE0-D3(BJ)": {"ligand": "Et", "distances_Å": {"Ga–C": 1.943}, "bond_order": 0.88, "relaxed_force_constant_N_per_m": 237, "ligand's_intrinsic_charge_e": -0.2, "ligand's_Bader_charge_e": -0.27, "electronic_energy_to_part_the_unrelaxed_fragments_kJ_per_mol": 330, "their_relaxation_afterwards_kJ_per_mol": {"the rest": -2, "the ligand": -30}}, "ceilings_on_the_rate": {"method": "A rough ceiling, as no path was searched: the equilibrium constant, times the rate at which the two products would rejoin if every collision of hard spheres 5 Å across did so, and at most kT/h. A barrier to rejoining, a change of spin or the need to line up makes the real rate lower, perhaps by powers of ten. It's the forward rate alone, in the high-pressure limit, so a small molecule at a reactor's pressure can be far slower, and a surface far faster. The rates aren't checked against measurements, and an error of 10 kJ/mol changes one 8-fold at 300 °C. The methods share their entropies, whose error can be tenfold too, and isn't in the spread.", "200 °C": {"log10_of_the_rate_per_s": {"ωB97M-V": -13.2, "PBE0-D3(BJ)": -12.0, "r²SCAN-D4": -10.5, "ωB97M(2)": -14.1, "CCSD(T)": -14.2}, "spread_across_methods_in_powers_of_ten": 3.7, "in_ωB97M-V": {"set_by": "the products' parting", "ΔH_kJ_per_mol": 296, "log10_of_the_prefactor_of_exp(−ΔH/RT)_per_s": 19.4}}, "300 °C": {"log10_of_the_rate_per_s": {"ωB97M-V": -7.5, "PBE0-D3(BJ)": -6.5, "r²SCAN-D4": -5.2, "ωB97M(2)": -8.2, "CCSD(T)": -8.3}, "spread_across_methods_in_powers_of_ten": 3.1, "in_ωB97M-V": {"set_by": "the products' parting", "ΔH_kJ_per_mol": 295, "log10_of_the_prefactor_of_exp(−ΔH/RT)_per_s": 19.3}}, "400 °C": {"log10_of_the_rate_per_s": {"ωB97M-V": -3.5, "PBE0-D3(BJ)": -2.7, "r²SCAN-D4": -1.6, "ωB97M(2)": -4.1, "CCSD(T)": -4.2}, "spread_across_methods_in_powers_of_ten": 2.6, "in_ωB97M-V": {"set_by": "the products' parting", "ΔH_kJ_per_mol": 294, "log10_of_the_prefactor_of_exp(−ΔH/RT)_per_s": 19.3}}}, "species": [{"species": "GaEtCl2", "name": "dichloro(ethyl)gallium", "formula": "C2H5Cl2Ga", "spin": "singlet", "starts_relaxed": {"by the learned potential": 24, "by DFT, until clearly higher": 2}, "in_PBE0-D3(BJ)": {"bonds_to_the_centre": [{"ligand": "Et", "count": 1, "distances_Å": {"Ga–C": 1.943}, "bond_order": 0.88, "relaxed_force_constant_N_per_m": 237, "ligand's_intrinsic_charge_e": -0.2}, {"ligand": "Cl", "count": 2, "distances_Å": {"Ga–Cl": 2.134}, "bond_order": 0.97, "relaxed_force_constant_N_per_m": 234, "ligand's_intrinsic_charge_e": -0.32}], "angles_degrees": {"C–Ga–Cl": [122, 124], "Cl–Ga–Cl": [114]}, "centre's_charge_e": {"intrinsic": 0.85, "Bader": 1.46}, "dipole_moment_D": 3.14, "highest_filled_level_eV": -8.45, "orbital_gap_eV": 7.27, "zero_point_energy_kJ_per_mol": 177.4, "entropy_at_298_K_J_per_mol_K": 377, "strongest_harmonic_infrared_bands_[cm⁻¹,km/mol]": [[390, 32], [427, 103], [572, 27], [3050, 26], [3133, 16]], "atoms_Å": "Ga 0.000 0.000 0.000; C 0.432 -2.255 1.798; C -0.505 -1.088 1.529; H 0.482 -2.938 0.949; H 1.451 -1.919 1.998; H 0.098 -2.829 2.666; H -0.561 -0.404 2.381; H -1.529 -1.422 1.343; Cl 1.716 -0.428 -1.195; Cl -1.087 1.721 -0.636"}}, {"species": "GaCl2", "name": "gallium dichloride", "formula": "Cl2Ga", "spin": "doublet", "⟨S²⟩_in_ωB97M-V": 0.754, "starts_relaxed": {"by the learned potential": 8, "by DFT, until clearly higher": 3}, "in_PBE0-D3(BJ)": {"bonds_to_the_centre": [{"ligand": "Cl", "count": 2, "distances_Å": {"Ga–Cl": 2.154}, "bond_order": 1.04, "relaxed_force_constant_N_per_m": 208, "ligand's_intrinsic_charge_e": -0.29}], "angles_degrees": {"Cl–Ga–Cl": [119]}, "centre's_charge_e": {"intrinsic": 0.58, "Bader": 1.1}, "centre's_intrinsic_spin_population": 0.69, "dipole_moment_D": 1.74, "highest_filled_level_eV": -7.15, "orbital_gap_eV": 2.98, "zero_point_energy_kJ_per_mol": 5.3, "entropy_at_298_K_J_per_mol_K": 302, "strongest_harmonic_infrared_bands_[cm⁻¹,km/mol]": [[113, 4], [363, 22], [412, 102]], "atoms_Å": "Ga 0.000 0.000 0.000; Cl -2.016 -0.518 0.554; Cl 1.107 -1.304 -1.309"}}, {"species": "Et", "name": "ethyl radical", "formula": "C2H5", "smiles": "[CH2]C", "spin": "doublet", "⟨S²⟩_in_ωB97M-V": 0.753}], "run_times": ["search over shapes, conformers and spins, with the learned potential OrbMol-v2, 3 runs (3 to 10 atoms): 12 to 36 s each on 4 vCPUs (AMD EPYC, Intel Xeon).", "PBE0-D3(BJ) relaxations and vibrations, in the DFT code, 3 runs (3 to 10 atoms): 20 to 192 s each on 4 vCPUs (AMD EPYC).", "single points in four functionals, with PBE0's charges and bond orders, in the DFT code, 3 runs (3 to 10 atoms): 19 to 112 s each on 4 vCPUs (AMD EPYC).", "CCSD(T) in a triple-zeta basis, and MP2 in a quadruple-zeta one, in the DFT code (10 atoms): 24 s on 16 vCPUs (AMD EPYC).", "CCSD(T) in a triple-zeta basis, and MP2 in a quadruple-zeta one, in the DFT code, 2 runs (3 to 7 atoms): 9 to 15 s each on 4 vCPUs (AMD EPYC).", "PBE0-D3(BJ) single points of the two unrelaxed fragments, in the DFT code (3 atoms): 7 s on 4 vCPUs (AMD EPYC)."]}